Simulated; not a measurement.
{"material": "amorphous In₈₉Si₁₁ oxide", "nominal_atomic_percent": {"In": 34.83, "O": 60.86, "Si": 4.31}, "how_its_cells_were_made": "The learned potential PET-MAD-S 1.6 cooled 6 melts of about 98 atoms (starting temperature 3100 to 3700 K) at 68 to 240 K/ps, with its pressure corrected to DFT's, to 45% of their starting temperature, and then to 300 K in a few ps. VASP, in r²SCAN+rVV10 without spin, then relaxed each glass's atoms and volume at 0 K. Springs kept the hot anions from pairing. So fast a quench leaves more disorder than a real glass has, and the composition may really crystallise or unmix.", "cell": "Number 2 of 6. One cell's values scatter about the glass's.", "atoms_in_the_cell": {"In": 34, "O": 59, "Si": 4}, "structure": {"method": "A learned potential's quench, last relaxed in r²SCAN+rVV10 by our DFT code.", "cubic_cell_side_angstrom": 10.811, "positions_angstrom": {"In": [[1.27, 2.48, 10.66], [4.6, 0.71, 6.29], [9.37, 2.85, 8.85], [10.02, 0.33, 1.41], [3.39, 7.19, 10.0], [6.92, 2.98, 6.64], [0.98, 4.89, 8.45], [8.3, 6.19, 6.79], [0.91, 8.12, 1.08], [6.09, 8.01, 8.39], [3.38, 6.97, 3.05], [9.19, 6.3, 10.32], [1.46, 0.89, 7.51], [7.06, 0.8, 9.26], [8.46, 3.35, 1.02], [3.47, 8.52, 6.35], [5.37, 3.87, 3.83], [8.87, 7.91, 3.45], [9.21, 10.45, 6.68], [3.58, 10.35, 9.9], [3.98, 2.79, 8.77], [0.61, 5.1, 2.21], [2.56, 2.54, 4.3], [7.44, 1.22, 3.9], [0.59, 6.54, 5.6], [5.86, 9.56, 1.34], [6.46, 4.65, 9.43], [8.36, 4.64, 3.91], [3.93, 5.45, 6.45], [5.27, 1.71, 1.34], [0.65, 9.73, 4.36], [0.56, 8.35, 8.42], [6.24, 6.44, 1.41], [3.59, 4.55, 0.78]], "O": [[7.43, 10.59, 5.58], [3.66, 4.18, 4.88], [8.63, 10.65, 10.76], [1.59, 6.75, 9.13], [4.84, 8.7, 9.91], [10.33, 6.62, 1.25], [4.87, 7.93, 1.89], [2.11, 9.04, 2.65], [2.9, 1.9, 6.39], [4.99, 5.88, 10.45], [10.06, 2.1, 0.22], [1.31, 0.5, 1.29], [10.26, 9.24, 2.39], [8.38, 1.35, 7.7], [10.21, 4.59, 9.81], [9.7, 8.97, 5.14], [9.71, 4.01, 2.48], [2.54, 4.06, 9.67], [1.85, 3.6, 1.52], [8.8, 2.67, 5.1], [0.0, 10.27, 8.01], [6.94, 8.03, 6.35], [8.13, 4.23, 7.75], [2.46, 6.49, 1.1], [6.72, 0.44, 2.16], [3.97, 7.04, 5.02], [5.57, 1.57, 7.93], [1.32, 6.43, 3.64], [1.83, 5.24, 6.64], [10.76, 0.8, 5.61], [9.57, 1.1, 3.31], [6.98, 8.85, 3.7], [5.86, 1.99, 5.11], [5.55, 0.3, 10.55], [1.43, 8.52, 5.99], [4.25, 7.14, 7.78], [7.48, 6.54, 8.76], [2.61, 1.3, 9.46], [7.62, 5.17, 0.32], [3.29, 10.23, 7.61], [7.07, 3.09, 2.66], [0.58, 3.04, 4.32], [2.21, 0.41, 3.81], [4.92, 3.15, 10.69], [7.62, 9.5, 8.76], [5.17, 4.22, 7.74], [7.54, 2.73, 10.02], [4.1, 2.47, 2.83], [9.4, 6.16, 4.95], [7.44, 8.32, 0.42], [5.05, 9.68, 5.43], [4.73, 5.29, 2.42], [0.54, 2.62, 8.35], [9.76, 8.32, 9.96], [1.94, 9.03, 10.27], [10.26, 6.71, 7.5], [3.84, 10.73, 1.49], [6.78, 4.72, 5.3], [7.74, 6.33, 2.81]], "Si": [[10.21, 1.99, 4.57], [6.62, 9.18, 5.22], [8.38, 9.16, 10.2], [2.43, 10.63, 2.28]]}}, "density": {"method": "The volume that VASP's r²SCAN+rVV10 gave after the learned potential's quench.", "known_error": "It was 4% from the measured density (root mean square) in 45 oxide glasses and dense films.", "g_per_cm3": 6.52}, "thermal_conductivity": {"method": "Calculated by the harmonic theory of Allen and Feldman, in r²SCAN+rVV10 without spin, by our plane-wave PAW DFT code. That relaxed the cell's atoms again at its volume, to 0.003 eV/Å, and found its force constants by perturbation theory, at 500 eV and Γ. They were interpolated to 4×4×4 wavevectors, with the long-ranged forces of the Born charges. A mode's diffusivity sums its couplings to the others by the heat flux, and we gave that sum's delta function a Gaussian's standard deviation of 1.1 meV, which is four spacings of the lower half of the modes. The modes have Bose–Einstein statistics, and the structure is frozen at every temperature. Anharmonicity, the long free paths of sound waves, any electrons' heat and a film's interfaces are left out.", "known_error": "It usually reads low, and it failed its check on films. For about 55 bulk oxide glasses at room temperature, it gave a median 0.8 of the measured value, and 0.65 to 1.1 for eight in ten. About a quarter of those were measured as diffusivities, which we multiplied by our own heat capacities. For 19 oxide and nitride films the median was 0.8 too, but that range was 0.5 to 1.6, and it predicted the changes between one laboratory's films no better than assuming none. In–Zn and In–Ga–Zn oxides read 0.45 to 0.75, and no oxide of Hf or Zr could be checked. Other temperatures are nearly unchecked, and the cold values can be much lower still, as Si₃N₄'s was at 100 K.", "at_300_k_w_per_m_k": 0.743, "along_x_y_and_z_at_300_k_w_per_m_k": [0.763, 0.754, 0.711], "by_temperature_w_per_m_k": {"100 K": 0.436, "150 K": 0.563, "200 K": 0.647, "250 K": 0.704, "300 K": 0.743, "400 K": 0.789, "500 K": 0.814, "600 K": 0.829}}, "dielectric_response": {"method": "Perturbation theory in r²SCAN+rVV10 by our DFT code, on a shifted 2×2×2 mesh, with the ions' part from the harmonic modes at Γ. One soft mode can dominate that part in a cell.", "known_error": "These weren't themselves checked against measurements. In 356 oxide cells both constants were a median 2% above those of a method in VASP, whose static constant erred by about 25% against measured oxides. That one was 1.6 to 1.8 times too high for five of nine films with much La or Zr, and only 0.4 to 0.6 of the four highest measured constants, those of Nb₂O₅, SrTa₂O₆, LaLuO₃ and a bismuth borate.", "electronic_dielectric_constant": 4.25, "static_dielectric_constant": 16.3, "mean_born_charges_e": {"In": 3.26, "O": -2.1, "Si": 3.25}}, "notes_on_the_results": {"remarks": ["1 of the 6 melts showed Bragg peaks at first, and ended amorphous only when cooled again, faster."]}, "run_times": ["r²SCAN+rVV10 relaxation, perturbation theory with a field and Allen–Feldman sums in our DFT code (97 atoms): 666 s on 16 vCPUs (AMD EPYC)."]}